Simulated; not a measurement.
{"material": "amorphous SiO₂/largely crystalline HfO₂ with an oxide layer of 50% Be and 50% Ho, at 10.9×10¹⁴ cations/cm²", "family": "thinner and thicker dipole layers between amorphous silica and largely crystalline hafnia", "design": {"dopant": "Ho", "codopant": "Be", "share": 50, "cations": 12}, "added_cations_1e14_per_cm2": {"Be": 5.44, "Ho": 5.44}, "method": "Learned potentials made this structure. NEP89 quenched the two films, and PET-MAD relaxed them, and then, with every mass set to 25 u, melted the middle of the stack at 5000 K, held it at 3200 K for 4.5 ps, cooled it to 1400 K in 9 ps and then to 100 K, and relaxed it. r²SCAN in our DFT code at 500 eV (PAW, Γ point, dipole correction) then relaxed it for up to 12 steps, towards 0.12 eV/Å. Atoms tagged 0 stayed where the potentials put them, and those tagged 2 moved as one body. The undoped stacks' and crystalline oxides' values were calculated beforehand in our DFT code, with the same PAW files. A threshold shift is the vacuum step of a blank, which is the same stack with a layer of HfO₂, less this stack's. The learned potential is poor for open 4f shells, so it melted Y in place of Ho, and only the DFT relaxation tells the two apart. There Ho is trivalent, with its 4f electrons held in the core, so their levels are left out of the gap. The blank's layer has as many cations as this one. What HSE06 adds to the blank is taken from a blank with eight. No cell was tested for whether bonds still join the silica to the hafnia.", "check_against_measurements": "At this dose the method failed its check. With La, Al and Y, mean shifts from the blank were 0.37 V off, where predicting no shift gives 0.29, though the three came out in the measured order. From the stack with no layer, which wasn't the check's zero, they were 0.20 V off. The measured values were interpolated or scaled from other doses, and the other elements and quantities are unchecked at this one. No measured shift was compared for Be. No measured shift was compared for Ho.", "limits": "There is no silicon channel, gate metal or fixed charge, and the layer was put at the interface by hand. The potentials have no explicit long-range electrostatics. PET-MAD's energies favour large dipoles more than r²SCAN's do, so it probably exaggerates differences between layers. The slab's free faces can set its gap. The melt's height is fixed by an assumed volume for each oxide, which the added thickness mostly repeats.", "note": "This is one small glass. Its step scatters from glass to glass by 0.6 to 1.2 V, depending on the layer, so only the mean of many is a prediction. A state's shares are as our DFT code divides it among the atoms, and another division would give other shares.", "caution": "Some of these results are doubtful; see the notes after them.", "zero_of_the_shifts": "The blank only adds HfO₂ to HfO₂, which should shift nothing, yet its vacuum step lies 0.41 ± 0.05 V from that of the stack with no layer, for an unknown cause. So the zero of these shifts is unsure by about that much, and those from the blank were mostly more negative than the measured ones. This layer's mean shift is negative from the blank and positive from the stack with no layer, so the calculation doesn't show which way it moves a threshold.", "threshold_shift_of_all_cells_V": {"mean": -0.375, "standard_error": 0.075, "cells": 128, "mean_from_the_stack_with_no_layer": 0.035}, "r2SCAN": {"vacuum_step_hafnia_less_silica_eV": -0.754, "slab_gap_eV": 3.945, "highest_filled_state_shares": {"O": 0.94, "Si": 0.0, "Hf": 0.02, "Ho": 0.04, "Be": 0.0}, "lowest_empty_state_shares": {"O": 0.45, "Si": 0.01, "Hf": 0.53, "Ho": 0.01, "Be": 0.0}, "threshold_shift_V": -0.796, "largest_force_left_eV_per_angstrom": 0.521, "dopants": {"Be": {"effective_coordination_number": 2.93, "oxygen_bond_angstrom": 1.543, "share_of_its_oxygens_on_Si": 0.62, "share_of_its_oxygens_on_Hf": 0.31}, "Ho": {"effective_coordination_number": 5.02, "oxygen_bond_angstrom": 2.259, "share_of_its_oxygens_on_Si": 0.41, "share_of_its_oxygens_on_Hf": 0.56}}, "Si_O_Si_bridges": 39, "oxygens_on_one_Si": 18, "O_O_bonds": 0}, "structure_from_the_learned_potentials": {"cell_angstrom": [10.5, 10.5, 29.0], "elements": "O Si O Si O O O Si O O Si Si O O Si Si O Si O Si O O O O O O Si O O Si Si O Si O O O O O O O O O Si O Si Si Si Si O O O O O O O O Si Si O O O O Si Si O O Si O O O O Si O O Hf O Hf O O O O O O O Hf Hf O Hf O O O O O O O O O O O Hf O Hf O O O Hf Hf O Hf O Hf O O O O Hf O O O O O Hf Hf Hf O Hf O Hf O O O O O Hf Hf O Hf Hf Hf O Hf O Hf O Ho O Be O O Ho O Be Be O Ho O Be Ho Ho O O O O O Ho Be O O Be O O", "tags": "100110101110011100010110001110011100100000011001011110001000101100111110121121111111111222122111222222212111222122212121222111112221211222211122111111111111111111111111111", "positions_angstrom": [[6.15, 1.189, 11.923], [8.084, 5.656, 6.466], [2.458, 1.23, 7.663], [1.776, 0.0, 11.508], [4.122, 6.263, 9.843], [4.621, 7.228, 5.371], [2.369, 2.782, 9.748], [8.967, 0.831, 7.051], [4.227, 8.129, 11.679], [9.346, 8.21, 12.886], [2.193, 4.948, 13.161], [7.81, 8.662, 6.668], [7.625, 8.585, 8.301], [9.268, 4.647, 10.258], [3.335, 6.941, 11.152], [6.881, 9.465, 9.435], [8.011, 5.58, 8.095], [2.859, 3.557, 5.633], [8.404, 7.239, 6.139], [8.611, 6.788, 16.479], [5.014, 1.647, 7.109], [7.828, 8.182, 16.188], [2.408, 1.395, 12.133], [6.356, 9.006, 6.036], [0.539, 3.223, 7.831], [4.599, 8.04, 7.835], [5.886, 2.52, 11.09], [1.937, 3.846, 12.027], [9.464, 3.438, 12.641], [5.016, 5.669, 5.786], [3.93, 6.607, 8.261], [6.718, 7.224, 12.648], [1.231, 7.412, 9.091], [4.398, 3.088, 11.45], [9.648, 1.973, 6.102], [4.716, 5.544, 7.363], [5.464, 0.491, 15.344], [10.43, 6.488, 8.819], [6.643, 5.344, 5.701], [5.637, 10.237, 8.625], [2.336, 6.854, 8.019], [2.965, 3.714, 7.245], [6.07, 1.26, 8.256], [9.107, 2.177, 10.302], [8.739, 3.455, 11.209], [10.417, 3.417, 6.312], [4.815, 8.59, 6.306], [0.96, 6.243, 16.536], [9.85, 0.458, 8.345], [8.055, 10.446, 10.126], [8.449, 6.999, 10.584], [0.199, 0.238, 10.944], [1.819, 7.17, 10.597], [3.967, 4.629, 5.038], [7.546, 1.38, 7.609], [0.984, 8.976, 8.91], [8.317, 7.112, 12.235], [3.644, 0.997, 6.52], [3.87, 9.921, 6.09], [9.304, 4.615, 6.082], [3.084, 4.384, 14.423], [1.226, 3.705, 5.33], [8.995, 5.969, 9.4], [2.818, 2.727, 11.308], [8.76, 9.914, 6.263], [3.258, 1.998, 5.274], [9.525, 0.683, 9.941], [6.424, 9.071, 10.919], [5.922, 2.264, 9.485], [6.998, 10.349, 17.887], [3.192, 6.029, 12.49], [2.073, 2.758, 8.197], [10.03, 10.146, 14.534], [3.126, 9.043, 22.14], [0.206, 0.924, 16.002], [10.023, 9.754, 18.405], [1.373, 7.929, 22.425], [1.335, 7.76, 20.265], [1.248, 2.38, 20.328], [3.66, 5.617, 18.013], [6.191, 8.033, 18.509], [4.758, 5.254, 20.168], [8.929, 6.962, 18.074], [1.812, 1.797, 15.479], [3.223, 1.253, 19.889], [3.127, 6.548, 19.747], [8.457, 2.264, 19.996], [10.124, 0.016, 23.528], [8.372, 4.113, 23.954], [4.871, 4.113, 23.961], [1.687, 0.017, 19.526], [8.375, 1.307, 23.903], [1.376, 9.367, 23.952], [4.778, 7.768, 20.404], [1.229, 4.688, 16.807], [8.258, 10.263, 20.149], [10.123, 9.043, 22.139], [8.372, 9.365, 23.954], [4.873, 6.556, 23.904], [3.125, 5.263, 23.53], [10.12, 1.266, 21.943], [3.126, 0.012, 23.531], [1.37, 6.557, 23.897], [3.094, 2.716, 18.497], [1.369, 1.309, 23.9], [10.065, 0.926, 19.795], [10.26, 6.361, 19.723], [4.786, 10.428, 19.543], [6.624, 0.014, 23.53], [3.126, 3.793, 22.139], [8.372, 2.678, 22.428], [1.354, 9.646, 16.39], [6.62, 3.794, 22.14], [3.125, 1.266, 21.948], [4.874, 9.364, 23.957], [3.769, 5.577, 16.011], [6.618, 6.517, 21.948], [6.42, 2.424, 18.161], [6.621, 9.045, 22.138], [4.972, 2.443, 20.288], [10.123, 6.515, 21.944], [8.372, 7.928, 22.428], [6.622, 5.262, 23.532], [1.528, 9.0, 18.23], [4.622, 3.804, 16.547], [8.18, 8.919, 18.636], [9.841, 4.577, 18.915], [6.644, 1.068, 19.634], [1.376, 4.115, 23.954], [3.125, 6.516, 21.946], [4.877, 1.307, 23.906], [6.018, 3.283, 14.252], [8.375, 6.554, 23.898], [1.206, 3.626, 18.621], [6.416, 6.462, 19.84], [10.124, 3.791, 22.139], [4.873, 7.926, 22.429], [1.375, 2.677, 22.427], [10.124, 5.263, 23.527], [1.576, 5.182, 19.895], [4.977, 3.859, 18.614], [5.251, 6.682, 15.425], [4.872, 2.676, 22.431], [6.622, 1.268, 21.946], [8.334, 3.413, 17.686], [8.356, 7.457, 20.306], [5.695, 8.06, 11.816], [7.094, 3.592, 11.397], [10.123, 6.827, 15.773], [7.246, 1.511, 14.398], [2.159, 6.889, 15.646], [9.044, 9.635, 13.456], [9.897, 4.841, 13.132], [10.48, 1.992, 18.029], [0.848, 8.371, 14.238], [2.698, 10.376, 10.188], [1.967, 10.061, 8.975], [6.665, 5.338, 14.204], [5.85, 9.073, 16.382], [0.959, 6.991, 17.998], [1.733, 9.4, 12.659], [7.807, 10.338, 13.066], [8.622, 5.745, 13.071], [3.447, 8.374, 18.407], [3.983, 2.313, 15.105], [4.762, 8.836, 19.231], [6.786, 4.948, 18.634], [0.735, 5.54, 13.526], [7.036, 10.431, 11.752], [8.87, 2.0, 15.878], [7.977, 5.363, 16.056]]}, "structure_after_r2SCAN": {"cell_angstrom": [10.5, 10.5, 29.0], "elements": "O Si O Si O O O Si O O Si Si O O Si Si O Si O Si O O O O O O Si O O Si Si O Si O O O O O O O O O Si O Si Si Si Si O O O O O O O O Si Si O O O O Si Si O O Si O O O O Si O O Hf O Hf O O O O O O O Hf Hf O Hf O O O O O O O O O O O Hf O Hf O O O Hf Hf O Hf O Hf O O O O Hf O O O O O Hf Hf Hf O Hf O Hf O O O O O Hf Hf O Hf Hf Hf O Hf O Hf O Ho O Be O O Ho O Be Be O Ho O Be Ho Ho O O O O O Ho Be O O Be O O", "tags": "100110101110011100010110001110011100100000011001011110001000101100111110121121111111111222122111222222212111222122212121222111112221211222211122111111111111111111111111111", "positions_angstrom": [[6.092, 1.178, 12.014], [8.084, 5.656, 6.466], [2.458, 1.23, 7.663], [1.664, 0.16, 11.59], [4.104, 6.33, 9.863], [4.621, 7.228, 5.371], [2.439, 2.63, 9.701], [8.967, 0.831, 7.051], [4.012, 8.217, 11.71], [8.693, 8.19, 12.802], [1.838, 5.012, 12.81], [7.81, 8.662, 6.668], [7.625, 8.585, 8.301], [9.23, 4.624, 10.216], [3.236, 6.966, 11.146], [6.892, 9.472, 9.45], [8.011, 5.58, 8.095], [2.859, 3.557, 5.633], [8.404, 7.239, 6.139], [8.139, 6.675, 15.96], [5.014, 1.647, 7.109], [7.358, 8.03, 15.538], [2.351, 1.571, 12.242], [6.356, 9.006, 6.036], [0.539, 3.223, 7.831], [4.599, 8.04, 7.835], [5.836, 2.505, 11.126], [1.776, 4.002, 11.573], [9.461, 3.398, 12.524], [5.016, 5.669, 5.786], [3.93, 6.607, 8.261], [6.345, 6.897, 12.235], [1.216, 7.414, 9.066], [4.351, 3.122, 11.4], [9.648, 1.973, 6.102], [4.716, 5.544, 7.363], [4.439, 0.436, 15.054], [10.43, 6.488, 8.819], [6.643, 5.344, 5.701], [5.637, 10.237, 8.625], [2.336, 6.854, 8.019], [2.965, 3.714, 7.245], [6.07, 1.26, 8.256], [8.895, 2.159, 10.192], [8.669, 3.425, 11.144], [10.417, 3.417, 6.312], [4.815, 8.59, 6.306], [0.466, 6.093, 16.044], [9.85, 0.458, 8.345], [8.116, 10.301, 10.119], [8.335, 6.981, 10.439], [0.174, 0.442, 10.916], [1.734, 7.169, 10.589], [3.967, 4.629, 5.038], [7.546, 1.38, 7.609], [0.984, 8.976, 8.91], [7.97, 6.961, 12.029], [3.644, 0.997, 6.52], [3.87, 9.921, 6.09], [9.304, 4.615, 6.082], [2.432, 4.2, 14.072], [1.226, 3.705, 5.33], [8.994, 5.946, 9.36], [2.774, 2.816, 11.252], [8.76, 9.914, 6.263], [3.258, 1.998, 5.274], [9.449, 0.693, 9.918], [6.248, 9.083, 10.895], [5.902, 2.2, 9.534], [6.345, 10.239, 17.159], [3.075, 5.991, 12.438], [2.073, 2.758, 8.197], [9.13, 9.997, 14.428], [2.415, 8.924, 21.577], [-0.688, 0.752, 15.845], [9.304, 9.879, 17.619], [0.662, 7.81, 21.862], [0.613, 7.69, 19.723], [0.564, 2.268, 19.798], [3.043, 5.53, 17.463], [5.537, 7.95, 17.866], [4.067, 5.162, 19.629], [8.401, 6.966, 17.538], [0.922, 1.657, 15.328], [2.517, 1.117, 19.332], [2.447, 6.446, 19.185], [7.719, 2.186, 19.54], [9.413, -0.103, 22.965], [7.662, 3.994, 23.391], [4.161, 3.994, 23.398], [0.944, -0.072, 18.97], [7.664, 1.188, 23.34], [0.665, 9.248, 23.389], [4.12, 7.685, 19.82], [0.519, 4.522, 16.299], [7.559, 10.158, 19.514], [9.412, 8.924, 21.576], [7.662, 9.246, 23.391], [4.162, 6.437, 23.341], [2.414, 5.144, 22.967], [9.41, 1.147, 21.38], [2.415, -0.107, 22.968], [0.66, 6.438, 23.334], [2.395, 2.602, 17.978], [0.659, 1.19, 23.337], [9.34, 0.875, 19.277], [9.576, 6.28, 19.212], [4.109, 10.322, 18.952], [5.913, -0.105, 22.967], [2.415, 3.674, 21.576], [7.661, 2.559, 21.865], [0.759, 9.432, 15.872], [5.909, 3.675, 21.578], [2.414, 1.147, 21.385], [4.163, 9.245, 23.394], [3.332, 5.447, 15.498], [5.907, 6.398, 21.385], [5.772, 2.322, 17.627], [5.91, 8.926, 21.575], [4.273, 2.309, 19.73], [9.412, 6.396, 21.381], [7.661, 7.81, 21.865], [5.911, 5.143, 22.969], [0.861, 8.864, 17.721], [3.934, 3.611, 16.081], [7.503, 8.858, 17.996], [9.153, 4.516, 18.468], [5.929, 0.952, 19.049], [0.666, 3.996, 23.391], [2.414, 6.398, 21.383], [4.166, 1.188, 23.343], [5.546, 3.26, 13.94], [7.664, 6.435, 23.335], [0.532, 3.549, 18.123], [5.725, 6.399, 19.267], [9.414, 3.672, 21.576], [4.163, 7.807, 21.866], [0.664, 2.558, 21.864], [9.414, 5.144, 22.964], [0.915, 5.083, 19.387], [4.297, 3.737, 18.1], [4.852, 6.555, 14.976], [4.162, 2.557, 21.868], [5.911, 1.149, 21.383], [7.67, 3.397, 17.264], [7.637, 7.37, 19.728], [5.47, 7.976, 11.636], [7.024, 3.587, 11.405], [9.644, 6.701, 15.269], [6.316, 1.41, 14.455], [1.698, 6.724, 15.209], [7.987, 9.206, 13.787], [9.653, 4.852, 12.934], [9.682, 2.034, 17.632], [0.26, 8.464, 13.99], [2.633, 10.428, 10.324], [1.92, 10.098, 9.09], [6.285, 5.175, 13.825], [5.306, 8.906, 15.57], [0.413, 6.831, 17.505], [1.486, 9.602, 12.752], [6.53, 9.694, 13.566], [8.322, 5.623, 12.865], [2.741, 8.281, 17.906], [2.926, 2.06, 14.799], [4.104, 8.736, 18.604], [6.092, 4.867, 18.09], [0.418, 5.714, 13.032], [6.292, 10.171, 12.102], [8.122, 1.935, 15.583], [7.522, 5.217, 15.674]]}, "notes_on_the_results": {"known_limit": "Where our DFT code holds a lanthanide's 4f shell in the core, it uses pslibrary's PAW files with an added f projector. That projector was set by agreement with VASP, so a repeat in VASP isn't wholly independent. "}, "run_times": ["melt and quench of 2 cells with the learned potential PET-MAD, 64 runs (171 atoms): 2,297 to 5,352 s each on 4 vCPUs (AMD EPYC, Intel Xeon).", "r²SCAN relaxation in our DFT code, 128 runs (171 atoms): 134 to 730 s each on 16 vCPUs (AMD EPYC, Intel Xeon).", "HSE06 single point in our DFT code, 4 runs (171 atoms): 404 to 484 s each on 16 vCPUs (AMD EPYC)."]}